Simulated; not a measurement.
{"material": "amorphous SiO₂/largely crystalline HfO₂ with an oxide layer of 75% Ba and 25% B", "family": "dipole layers between amorphous silica and largely crystalline hafnia", "design": {"dopant": "B", "codopant": "Ba", "share": 75}, "added_cations_1e14_per_cm2": {"B": 1.81, "Ba": 5.44}, "method": "Learned potentials made this structure. NEP89 quenched the two films, and PET-MAD relaxed them, and then, with every mass set to 25 u, melted the middle of the stack at 5000 K, held it at 3200 K for 4.5 ps, cooled it to 1400 K in 9 ps and then to 100 K, and relaxed it. r²SCAN at 500 eV (PAW, Γ point, dipole correction) then relaxed it for up to 12 steps, towards 0.12 eV/Å. Atoms tagged 0 stayed where the potentials put them, and those tagged 2 moved as one body. The undoped stacks' and crystalline oxides' values were calculated beforehand in the DFT code, with the same PAW files. A threshold shift is the vacuum step of a blank, which is the same stack with a layer of HfO₂, less this stack's.", "check_against_measurements": "This method missed its check: for six elements, differences between mean shifts were 0.32 V off, where 0.25 was allowed and predicting no change gives 0.44. That supports a large change's direction, and not its size. The other quantities are unchecked. No measured shift was compared for B. No measured shift was compared for Ba.", "limits": "There is no silicon channel, gate metal or fixed charge, and the layer was put at the interface by hand. The potentials have no explicit long-range electrostatics. PET-MAD's energies favour large dipoles more than r²SCAN's do, so it probably exaggerates differences between layers. The slab's free faces can set its gap. The melt's height is fixed by an assumed volume for each oxide, which the added thickness mostly repeats.", "note": "This is one small glass. Its step scatters from glass to glass by 0.6 to 1.2 V, depending on the layer, so only the mean of many is a prediction. A state's shares are as the DFT code divides it among the atoms, and another division would give other shares.", "zero_of_the_shifts": "The blank only adds HfO₂ to HfO₂, which should shift nothing, yet its vacuum step lies 0.26 ± 0.05 V from that of the stack with no layer, for an unknown cause. So the zero of these shifts is unsure by about that much, and those from the blank were mostly more negative than the measured ones.", "threshold_shift_of_all_cells_V": {"mean": -1.201, "standard_error": 0.093, "cells": 127, "mean_from_the_stack_with_no_layer": -0.94}, "r2SCAN": {"vacuum_step_hafnia_less_silica_eV": -0.389, "slab_gap_eV": 3.604, "highest_filled_state_shares": {"Si": 0.0, "O": 0.92, "Hf": 0.01, "Ba": 0.06, "B": 0.02}, "lowest_empty_state_shares": {"Si": 0.24, "O": 0.69, "Hf": 0.02, "Ba": 0.04, "B": 0.0}, "threshold_shift_V": -1.212, "largest_force_left_eV_per_angstrom": 0.116, "dopants": {"B": {"effective_coordination_number": 2.97, "oxygen_bond_angstrom": 1.384, "share_of_its_oxygens_on_Si": 0.0, "share_of_its_oxygens_on_Hf": 0.5}, "Ba": {"effective_coordination_number": 6.22, "oxygen_bond_angstrom": 2.743, "share_of_its_oxygens_on_Si": 0.3, "share_of_its_oxygens_on_Hf": 0.67}}, "Si_O_Si_bridges": 45, "oxygens_on_one_Si": 6, "O_O_bonds": 0}, "structure_from_the_learned_potentials": {"cell_angstrom": [10.5, 10.5, 29.0], "elements": "Si Si Si Si O Si O O O O O O O O Si O Si O O O O Si Si O Si O Si Si O Si O Si O O Si O O Si Si O Si O O O Si O Si O O O O O O O O Si O O O Si O O O O O O Si O O O Si O O O O Hf Hf Hf O O Hf O Hf O Hf O O Hf O O Hf Hf O O Hf Hf O O Hf Hf O O O O Hf O O Hf O Hf O O Hf O O O O O O O Hf O O O O Hf Hf O O O O O Hf Hf O O O O O O O O Hf Hf O O Ba O Ba Ba O Ba O O O O Ba B B O Ba", "tags": "10110101010010101001100110010000001010010001110011011111001011010101111012222222211112211112212111111122111221212121221211121121221112221212222211111111111111111", "positions_angstrom": [[5.562, 8.053, 10.703], [0.029, 0.477, 6.012], [7.247, 2.437, 10.638], [1.464, 0.984, 9.677], [0.359, 4.674, 5.373], [0.496, 2.622, 12.181], [9.82, 3.483, 7.395], [1.783, 2.202, 13.055], [0.684, 6.24, 7.582], [7.325, 0.86, 11.174], [0.181, 1.954, 5.36], [3.672, 9.9, 7.664], [9.674, 7.698, 9.781], [10.15, 7.222, 5.384], [4.956, 3.796, 9.246], [7.643, 7.976, 5.462], [10.229, 6.391, 8.904], [6.54, 6.491, 7.26], [8.519, 3.264, 5.092], [4.549, 9.323, 10.684], [1.008, 8.082, 11.601], [5.299, 6.483, 8.272], [2.772, 0.63, 7.062], [4.414, 4.646, 13.004], [7.964, 9.9, 10.89], [7.267, 3.893, 7.314], [9.726, 9.904, 8.533], [4.194, 5.417, 11.646], [4.418, 3.445, 7.763], [9.18, 8.419, 5.888], [9.658, 9.838, 5.212], [4.358, 3.107, 6.193], [4.987, 6.878, 5.181], [2.139, 1.494, 8.291], [9.996, 5.384, 13.137], [1.559, 10.446, 6.22], [6.944, 8.675, 11.191], [0.732, 6.16, 5.952], [6.57, 6.749, 5.671], [5.414, 7.824, 9.1], [3.713, 6.039, 5.844], [9.44, 8.628, 7.507], [3.912, 6.239, 7.448], [5.819, 2.527, 9.794], [3.465, 9.488, 9.418], [2.868, 6.323, 11.58], [8.556, 4.02, 8.269], [9.779, 0.637, 7.456], [7.027, 3.158, 12.036], [9.373, 6.631, 12.221], [2.232, 6.563, 5.451], [0.826, 2.11, 10.608], [5.718, 5.216, 9.187], [9.231, 9.366, 11.765], [8.342, 3.09, 9.61], [9.908, 7.923, 11.413], [7.074, 5.351, 5.021], [8.817, 5.601, 8.592], [8.689, 4.635, 13.777], [9.993, 3.36, 5.783], [0.923, 5.989, 9.962], [2.792, 0.252, 10.261], [3.708, 4.437, 5.496], [0.513, 10.168, 9.449], [3.584, 1.677, 6.104], [0.314, 4.269, 12.219], [7.146, 3.866, 5.689], [3.96, 4.188, 10.501], [2.604, 8.093, 9.492], [8.35, 10.051, 9.343], [1.885, 7.127, 10.622], [5.812, 2.971, 5.459], [6.328, 3.432, 19.016], [0.719, 6.726, 23.926], [7.722, 6.726, 23.919], [4.222, 0.107, 22.448], [5.971, 2.771, 23.549], [7.722, 0.109, 22.45], [5.971, 4.242, 22.156], [9.474, 6.77, 21.963], [9.471, 2.771, 23.556], [3.772, 8.835, 16.721], [4.328, 9.572, 18.514], [7.729, 0.884, 20.238], [0.422, 9.654, 18.5], [5.973, 6.77, 21.963], [9.472, 4.242, 22.165], [8.072, 2.762, 13.829], [6.163, 2.756, 14.593], [4.304, 5.441, 20.282], [5.902, 1.606, 19.73], [7.722, 5.357, 22.446], [7.718, 3.919, 23.976], [0.681, 5.656, 20.384], [0.722, 5.359, 22.452], [7.777, 4.796, 18.247], [0.755, 2.913, 16.156], [6.149, 8.605, 18.874], [9.496, 2.603, 16.804], [2.396, 1.522, 19.861], [5.643, 0.573, 18.069], [9.014, 3.318, 18.794], [2.468, 1.522, 21.966], [2.47, 9.495, 22.165], [9.65, 1.801, 19.909], [0.636, 0.246, 20.356], [2.384, 0.121, 18.36], [0.72, 0.109, 22.452], [5.973, 1.519, 21.966], [5.794, 6.955, 19.816], [2.468, 6.773, 21.968], [3.904, 2.692, 19.283], [4.222, 5.358, 22.447], [5.931, 5.838, 18.098], [4.223, 6.724, 23.922], [3.879, 7.926, 19.696], [9.47, 9.493, 22.16], [4.222, 3.916, 23.974], [8.103, 4.083, 16.437], [5.972, 9.491, 22.159], [4.498, 4.312, 18.272], [9.228, 8.789, 19.198], [7.72, 5.963, 20.195], [0.721, 1.476, 23.927], [2.806, 5.41, 18.093], [9.652, 6.942, 19.753], [2.471, 2.771, 23.552], [0.918, 2.763, 19.843], [7.72, 9.168, 23.976], [0.718, 9.169, 23.977], [4.805, 3.702, 16.354], [9.255, 6.159, 18.016], [2.462, 6.437, 19.775], [2.47, 8.021, 23.553], [4.222, 9.166, 23.976], [0.722, 3.919, 23.979], [1.127, 7.783, 19.006], [7.722, 1.476, 23.926], [4.256, 0.307, 20.337], [4.221, 1.474, 23.921], [2.472, 4.244, 22.163], [9.471, 1.522, 21.969], [5.972, 8.02, 23.549], [9.47, 8.02, 23.549], [5.866, 8.123, 15.751], [5.33, 6.644, 11.479], [7.674, 9.588, 17.017], [9.782, 0.928, 18.068], [1.805, 0.646, 15.476], [2.427, 4.315, 14.726], [8.684, 1.55, 15.34], [4.346, 1.955, 12.36], [3.98, 1.941, 14.975], [9.58, 2.028, 12.674], [3.85, 6.842, 15.399], [0.304, 9.313, 16.595], [1.308, 7.031, 16.358], [5.014, 2.724, 15.356], [4.526, 7.914, 15.925], [0.471, 5.948, 14.249], [6.202, 5.769, 14.759]]}, "structure_after_r2SCAN": {"cell_angstrom": [10.5, 10.5, 29.0], "elements": "Si Si Si Si O Si O O O O O O O O Si O Si O O O O Si Si O Si O Si Si O Si O Si O O Si O O Si Si O Si O O O Si O Si O O O O O O O O Si O O O Si O O O O O O Si O O O Si O O O O Hf Hf Hf O O Hf O Hf O Hf O O Hf O O Hf Hf O O Hf Hf O O Hf Hf O O O O Hf O O Hf O Hf O O Hf O O O O O O O Hf O O O O Hf Hf O O O O O Hf Hf O O O O O O O O Hf Hf O O Ba O Ba Ba O Ba O O O O Ba B B O Ba", "tags": "10110101010010101001100110010000001010010001110011011111001011010101111012222222211112211112212111111122111221212121221211121121221112221212222211111111111111111", "positions_angstrom": [[5.582, 8.091, 10.669], [0.029, 0.477, 6.012], [7.234, 2.471, 10.625], [1.457, 1.006, 9.684], [0.359, 4.674, 5.373], [0.499, 2.728, 12.143], [9.82, 3.483, 7.395], [1.8, 2.338, 13.005], [0.684, 6.24, 7.582], [7.338, 0.907, 11.174], [0.181, 1.954, 5.36], [3.672, 9.9, 7.664], [9.695, 7.75, 9.744], [10.15, 7.222, 5.384], [4.949, 3.806, 9.246], [7.643, 7.976, 5.462], [10.226, 6.407, 8.902], [6.54, 6.491, 7.26], [8.519, 3.264, 5.092], [4.56, 9.348, 10.641], [1.023, 8.129, 11.582], [5.299, 6.483, 8.272], [2.772, 0.63, 7.062], [4.447, 4.716, 12.997], [7.969, 9.953, 10.878], [7.267, 3.893, 7.314], [9.726, 9.904, 8.533], [4.213, 5.46, 11.633], [4.418, 3.445, 7.763], [9.18, 8.419, 5.888], [9.658, 9.838, 5.212], [4.358, 3.107, 6.193], [4.987, 6.878, 5.181], [2.139, 1.494, 8.291], [9.998, 5.482, 13.083], [1.559, 10.446, 6.22], [6.952, 8.727, 11.177], [0.732, 6.16, 5.952], [6.57, 6.749, 5.671], [5.448, 7.836, 9.072], [3.713, 6.039, 5.844], [9.44, 8.628, 7.507], [3.912, 6.239, 7.448], [5.817, 2.535, 9.769], [3.451, 9.508, 9.41], [2.879, 6.357, 11.567], [8.556, 4.02, 8.269], [9.779, 0.637, 7.456], [6.986, 3.228, 11.995], [9.354, 6.705, 12.154], [2.232, 6.563, 5.451], [0.819, 2.156, 10.582], [5.725, 5.219, 9.18], [9.25, 9.43, 11.736], [8.346, 3.102, 9.606], [9.923, 7.988, 11.376], [7.074, 5.351, 5.021], [8.817, 5.601, 8.592], [8.687, 4.746, 13.704], [9.993, 3.36, 5.783], [0.918, 6.02, 9.961], [2.775, 0.254, 10.266], [3.708, 4.437, 5.496], [0.507, 10.187, 9.448], [3.584, 1.677, 6.104], [0.313, 4.374, 12.157], [7.146, 3.866, 5.689], [3.961, 4.22, 10.497], [2.608, 8.104, 9.474], [8.344, 10.082, 9.327], [1.889, 7.152, 10.612], [5.812, 2.971, 5.459], [6.327, 3.766, 18.928], [0.72, 7.127, 23.808], [7.723, 7.126, 23.801], [4.223, 0.508, 22.33], [5.972, 3.172, 23.431], [7.722, 0.51, 22.332], [5.972, 4.643, 22.038], [9.474, 7.171, 21.845], [9.471, 3.172, 23.438], [3.804, 9.125, 16.576], [4.337, 9.903, 18.374], [7.726, 1.213, 20.135], [0.435, 9.958, 18.396], [5.974, 7.17, 21.845], [9.473, 4.643, 22.047], [8.045, 2.896, 13.788], [6.153, 2.912, 14.57], [4.318, 5.79, 20.151], [5.905, 1.934, 19.612], [7.723, 5.758, 22.328], [7.718, 4.32, 23.858], [0.691, 6.01, 20.268], [0.723, 5.76, 22.334], [7.788, 5.106, 18.143], [0.715, 3.122, 16.027], [6.155, 8.929, 18.723], [9.471, 2.865, 16.723], [2.401, 1.847, 19.734], [5.661, 0.903, 17.947], [9.014, 3.627, 18.688], [2.469, 1.923, 21.848], [2.471, 9.896, 22.047], [9.653, 2.113, 19.797], [0.649, 0.58, 20.234], [2.389, 0.436, 18.22], [0.72, 0.51, 22.334], [5.974, 1.92, 21.848], [5.806, 7.296, 19.686], [2.468, 7.174, 21.85], [3.905, 3.024, 19.166], [4.222, 5.758, 22.329], [5.952, 6.164, 17.967], [4.224, 7.125, 23.804], [3.89, 8.266, 19.553], [9.471, 9.894, 22.042], [4.223, 4.317, 23.856], [8.072, 4.345, 16.34], [5.973, 9.892, 22.041], [4.506, 4.65, 18.19], [9.244, 9.113, 19.106], [7.728, 6.306, 20.077], [0.722, 1.877, 23.809], [2.806, 5.734, 17.971], [9.653, 7.266, 19.632], [2.472, 3.172, 23.434], [0.923, 3.074, 19.667], [7.721, 9.568, 23.858], [0.719, 9.57, 23.859], [4.813, 3.988, 16.274], [9.25, 6.482, 17.888], [2.47, 6.777, 19.653], [2.471, 8.422, 23.435], [4.223, 9.567, 23.858], [0.722, 4.32, 23.861], [1.143, 8.1, 18.858], [7.722, 1.877, 23.808], [4.262, 0.642, 20.204], [4.221, 1.875, 23.803], [2.472, 4.644, 22.045], [9.472, 1.923, 21.851], [5.973, 8.42, 23.431], [9.471, 8.421, 23.431], [5.878, 8.41, 15.553], [5.338, 6.689, 11.441], [7.706, 9.888, 16.876], [9.763, 1.213, 17.963], [1.764, 0.846, 15.353], [2.444, 4.516, 14.716], [8.642, 1.738, 15.314], [4.39, 2.043, 12.451], [3.958, 2.164, 15.009], [9.577, 2.146, 12.64], [3.871, 7.099, 15.284], [0.269, 9.577, 16.498], [1.326, 7.324, 16.238], [5.009, 2.947, 15.345], [4.545, 8.195, 15.775], [0.466, 6.094, 14.172], [6.223, 5.969, 14.771]]}, "run_times": ["melt and quench of 2 cells with the learned potential PET-MAD, 64 runs (161 atoms): 2,412 to 5,776 s each on 4 vCPUs (AMD EPYC, Intel Xeon).", "r²SCAN relaxation, 127 runs (161 atoms): 145 to 1,361 s each on 16 vCPUs (AMD EPYC, Intel Xeon).", "HSE06 single point, 4 runs (161 atoms): 415 to 1,049 s each on 16 vCPUs (AMD EPYC, Intel Xeon)."]}